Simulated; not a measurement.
{"title": "The binding of Al–N pairs in Cu", "host": {"structure": "face-centred cubic", "space_group": "Fm-3m (225)", "sites_in_the_supercell": 108, "its_shortest_side_Å": 10.7}, "method": "Plane-wave PAW DFT in VASP 6.6.1, at 0 K and with no zero-point energy, in one periodic supercell of the ideal crystal. The learned potential PET-MAD proposed starts, and r²SCAN relaxed them. PBEsol and RPBE are single points on those structures, scaled to each one's own volume, and might themselves prefer others. All three share r²SCAN's corrections for a denser k-mesh and for elastic images. Relaxations were at a fixed lattice, at 420 eV on a 2×2×2 shifted mesh. The pairs' began shaken, and any symmetry that they nearly ended with was then made exact. The guests' values are from final single points at 500 eV, on a 4×4×4 shifted mesh, with Gaussian smearing of 0.2 eV extrapolated to none. The denser mesh is 6×6×6 shifted, with r²SCAN's density held, so VASP warns of its stress and forces, which aren't used. The potential relaxed 33 placings of the pair, and r²SCAN 3 of those: the nearest few, and the potential's lowest. So a lower form, or a bound one further apart, can have been missed. Sites are compared without the correction for images, with a replaced atom going to the bulk. No run with a guest had spin.", "definitions": "A binding energy is the total energy of the two lone guests' cells, less that of the pair's cell and the perfect one, so it's positive where they attract. It's corrected for each cell's elastic energy with its periodic images, by point dipoles in an anisotropic continuum, from r²SCAN's stresses and stiffness in all three methods. Each guest is on the site that r²SCAN found lowest for it alone, of those listed as tried, and may shift in a pair. Only the lowest place of each sort is given, and another, such as a second kind of void, can lie within 0.03 eV. The host lacks only the atoms that the guests replace. No further vacancy, antisite or third guest takes part, and nothing precipitates, though any of those may lie far lower. Spins are collinear, with no spin–orbit coupling. A relaxation volume is that by which the free crystal would swell, and a moment is that in the atom's own sphere. A guest's neighbours are the host's atoms up to 0.35 Å beyond its nearest. A lone guest's offset of under 0.1 Å from its site may only be left from a shaken start.", "lab_check": "Pairs of a substitutional and an interstitial guest missed our mark against measurements. For O with Ti, V and Ta in Nb, r²SCAN binds too weakly by 0.19, 0.14 and 0.24 eV (27, 25 and 80%), so its mean error is 37% of their mean binding, where the mark was 30%. The signs and the order are right. Those measurements (Lauf and Altstetter, Acta Metall. 27, 1979) rest on a model of trapping in alloys of a few per cent. No other host, and no interstitial but O, was checked.", "known_errors": "The cell's size is probably the largest error. Going from 108 to 256 atoms moved r²SCAN's binding energy of the closest pair by 0.004 eV (2%) for Al–Al in Cu and 0.005 (10%) for Cu–Cu in Al, but by 0.08 (48%) for Ti–O in Al, whose greatest fell by 0.06 (60%). So one of under about 0.1 eV may be the cell's, even where the methods agree. Relaxing at the coarser settings can leave 0.02 eV, which is 20% of a weak binding of 0.1 eV. In five cases, denser meshes moved r²SCAN's by up to 0.024 eV (at most 14% of a case's largest), and the other two methods', with the shared correction, by up to 0.04 (at most 42%). In two, a higher cutoff with harder datasets moved them by up to 0.008 eV (5%). Those tests moved a lone guest's relaxation volume by up to 1.3 Å³ (20%). A harder search with the same potential, from another seed, found no lower pair in 6 of 6 cases. All these tests were in Al or Cu, but for one of the self-consistent mesh in Mo. Halving the smearing moves a binding energy by 0.005 eV on average (5% of a weak one), and by up to 0.025. No second code has repeated these values.", "host's_volume_per_atom_Å³": {"r²SCAN": 11.39, "PBEsol": 11.31, "RPBE": 12.41}, "lone_guests_in_r²SCAN": {"Al": {"site": "in place of Cu", "neighbours_Å": "12 Cu at 2.54", "off_its_site_Å": 0.0, "Bader_charge": 1.76, "relaxation_volume_Å³": 2.5, "principal_elastic_dipoles_eV": [2.5, 2.5, 2.5]}, "N": {"site": "between the sites", "other_sites_tried_eV_above_it": {"off-centre in a vacancy of Cu": 0.79}, "neighbours_Å": "6 Cu at 1.92", "Bader_charge": -1.2, "relaxation_volume_Å³": 10.0, "principal_elastic_dipoles_eV": [10.2, 10.2, 10.2]}}, "pairs": [{"distance_Å": 1.85, "binding_energy_eV": {"r²SCAN": 0.38, "PBEsol": 0.346, "RPBE": 0.407}, "of_which_the_corrections_eV": {"for_images": 0.009, "to_the_densest_mesh": -0.007}, "r²SCAN": {"shared_neighbours": 4, "host's_largest_move_Å": 0.15, "Al": {"neighbours_Å": "4 Cu at 2.46, 4 Cu at 2.58, 4 Cu at 2.77", "off_its_site_Å": 0.16, "Bader_charge": 1.95}, "N": {"neighbours_Å": "4 Cu at 1.94, 1 Cu at 1.96", "Bader_charge": -1.55}}}, {"distance_Å": 3.23, "binding_energy_eV": {"r²SCAN": -0.068, "PBEsol": -0.055, "RPBE": -0.05}, "of_which_the_corrections_eV": {"for_images": 0.011, "to_the_densest_mesh": -0.006}, "r²SCAN": {"shared_neighbours": 3, "change_in_relaxation_volume_Å³": 0.1, "host's_largest_move_Å": 0.15, "Al": {"neighbours_Å": "3 Cu at 2.50, 6 Cu at 2.55, 3 Cu at 2.59", "off_its_site_Å": 0.08, "Bader_charge": 1.72}, "N": {"neighbours_Å": "3 Cu at 1.90, 3 Cu at 1.93", "Bader_charge": -1.21}}}, {"distance_Å": 4.05, "binding_energy_eV": {"r²SCAN": 0.015, "PBEsol": 0.011, "RPBE": 0.018}, "of_which_the_corrections_eV": {"for_images": 0.009, "to_the_densest_mesh": -0.005}, "r²SCAN": {"shared_neighbours": 1, "change_in_relaxation_volume_Å³": -0.1, "host's_largest_move_Å": 0.14, "Al": {"neighbours_Å": "1 Cu at 2.48, 1 Cu at 2.52, 2 Cu at 2.53, 2 Cu at 2.54, 2 Cu at 2.55, 2 Cu at 2.56, 2 Cu at 2.57", "off_its_site_Å": 0.04, "Bader_charge": 1.77}, "N": {"neighbours_Å": "2 Cu at 1.91, 4 Cu at 1.92", "Bader_charge": -1.21}}}], "greatest_binding_energy_of_these_eV": {"r²SCAN": 0.38, "PBEsol": 0.346, "RPBE": 0.407}, "the_methods'_agreement": {"the_closest_form": "attracts in r²SCAN, PBEsol and RPBE", "each_method's_lowest_form": "attracts in r²SCAN, PBEsol and RPBE", "methods_that_prefer_another_form_than_r²SCAN's_by_over_0.02_eV": "none"}, "pairing_constant": {"about": "The number of pairs over the product of the lone guests' numbers, all three counted per host atom, in a dilute solution at equilibrium. It's summed over the listed forms that bind, each by its number of orientations, and has no vibrational or magnetic entropy, so it's good only to an order of magnitude at best. It's less sure where a lone guest rattles on its site, as F does in Cu, whose 24 orientations could as well count as one. The guests may not move fast enough to reach it.", "log10_at_100_°C": {"r²SCAN": 5.9, "PBEsol": 5.5, "RPBE": 6.3}, "log10_at_400_°C": {"r²SCAN": 3.6, "PBEsol": 3.4, "RPBE": 3.8}}, "atoms_near_r²SCAN's_lowest_pair_Å": "Al 0.00 0.00 0.00; N 0.00 0.00 1.85; Cu 1.94 0.00 1.98; Cu -1.94 0.00 1.98; Cu 0.00 1.94 1.98; Cu 0.00 -1.94 1.98; Cu 0.00 0.00 3.81; Cu 1.82 0.00 -1.65; Cu -1.82 0.00 -1.65; Cu 0.00 1.82 -1.65; Cu 0.00 -1.82 -1.65; Cu 1.82 1.82 0.14; Cu -1.82 1.82 0.14; Cu 1.82 -1.82 0.14; Cu -1.82 -1.82 0.14; Cu 1.82 1.82 3.76; Cu -1.82 1.82 3.76; Cu 1.82 -1.82 3.76; Cu -1.82 -1.82 3.76", "run_times": ["a reference's energy against its size, by r²SCAN in VASP (1 atoms): 138 s on 32 vCPUs (AMD EPYC).", "a reference's energy against its size, by PBEsol in VASP (1 atoms): 50 s on 32 vCPUs (AMD EPYC).", "a reference's energy against its size, by RPBE in VASP (1 atoms): 55 s on 32 vCPUs (AMD EPYC).", "a relaxation by r²SCAN at the quick settings, in VASP, 9 runs (108 to 109 atoms): 539 to 1,860 s each on 32 vCPUs (AMD EPYC, Intel Xeon).", "the strained host, for its stiffness, by r²SCAN in VASP, 6 runs (1 atoms): 391 to 592 s each on 32 vCPUs (AMD EPYC).", "tests of the perfect cell for a distortion and a moment, by r²SCAN in VASP (108 atoms): 4,659 s on 32 vCPUs (AMD EPYC).", "a single point by r²SCAN at the final settings, and on a denser mesh with its density held, in VASP, 7 runs (108 to 109 atoms): 1,331 to 7,893 s each on 32 vCPUs (AMD EPYC, Intel Xeon).", "a search with the learned potential PET-MAD, 6 runs: 26 to 166 s each on 8 vCPUs (AMD EPYC, Intel Xeon).", "a single point by PBEsol at the final settings, in VASP, 6 runs (108 to 109 atoms): 366 to 1,836 s each on 32 vCPUs (AMD EPYC, Intel Xeon).", "a single point by RPBE at the final settings, in VASP, 6 runs (108 to 109 atoms): 449 to 1,726 s each on 32 vCPUs (AMD EPYC)."]}